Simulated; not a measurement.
{"formula": "MgZrPd2Cu2Al2", "space_group": "P-4m2", "property": "optical response and colour of a metal", "method": {"name": "r²SCAN", "program": "dft", "known_error": "In our tests on 21 metals, its reflectance near 633 nm missed the measured one by 4 percentage points in the median, but by 19 to 28 in copper, TiN and AuAl₂, and in an earlier test by 38 in VN."}, "notes": ["The spectrum is that of independent particles, without local fields or spin–orbit coupling. The free electrons' damping isn't calculated, but taken as 0.1 eV. The transitions between bands are smeared by 0.1 eV, and their lifetimes, which would smooth peaks and dips, are left out.", "A reflectance is a flat surface's at normal incidence, and the colour is that of its mirror reflection in daylight. They and ε are means over polarisations. The film is free-standing and has that mean ε, and the sunlight is AM1.5G. The sphere is far smaller than the wavelength, and a value for a range is a mean over photon energy. The dip is the lowest clear local minimum from 390 to 750 nm, and its place is only rough.", "r²SCAN puts the filled d bands of Cu too high, so any transitions from them begin too low, in a true metal by some tenths of an eV.", "The lowest plasmon is taken as the first energy at which ε₁ rises through zero with an ε₂ under 2, or under 5 if that zero is sharp. The strongest peak of energy loss can lie far higher. Over 8 eV ε₁ often grazes zero, so the plasmon can be many eV wide, and another zero could have counted. Its energy hasn't been tested against measurement."], "values": {"unscreened_plasma_energy_of_free_electrons_eV": 4.55, "polarisation_of_plasmon_and_onset": "none, as they are those of the mean ε", "lowest_plasmon_eV": 14.78, "interband_onset_eV": null, "reflectance_percent": {"450 nm": 43, "550 nm": 48, "633 nm": 55, "650 nm": 55}, "permittivity_at_633_nm": {"ε1": -3.4, "ε2": 15}, "dip_in_reflectance": {"wavelength_nm": 470, "reflectance_percent": 41}, "interband_ε2": {"0.5 eV": 74, "0.75 eV": 44, "1 eV": 24, "1.25 eV": 28, "1.5 eV": 19, "2 eV": 14, "3 eV": 13, "5 eV": 8.2}, "plasmonic_quality_−ε1/ε2_at_633_nm": 0.23, "colour_CIELAB": {"L*": 75, "a*": 5, "b*": 7, "C*": 8}, "sunlight_absorbed_by_an_opaque_piece_percent": 42, "daylight_through_a_10_nm_film_percent": 35, "width_of_hyperbolic_range_eV": 0.0, "absorption_of_a_small_sphere_in_water_um2_per_um3": {"400 to 700 nm": 18, "700 to 1350 nm": 6.6}, "mean_interband_ε2_from_800_to_2500_nm": 35}, "structure": {"cell": {"a": 4.441, "c": 6.19}, "sites": [["Mg", "1a", 0, 0, 0], ["Zr", "1c", 0.5, 0.5, 0.5], ["Pd", "2g", 0, 0.5, 0.2512], ["Cu", "2g", 0, 0.5, 0.7601], ["Al", "1b", 0.5, 0.5, 0], ["Al", "1d", 0, 0, 0.5]], "relaxed_in": "r²SCAN", "starting_structure": "a calculated one from the Open Quantum Materials Database"}, "ground_state": {"method": "r²SCAN", "program": "dft", "energy_above_hull_meV_per_atom": 99, "magnetic_order": "none"}, "notes_on_the_results": {"notes": ["The free electrons' plasma energy is 4.55 eV (4.6 across c and 4.5 along c). The mean ε₁ first rises through zero at 2.24 eV, but with an ε₂ of 11 that is too damped to count as a plasmon. The lowest zero that is sharp, or has little loss, is the plasmon at 14.78 eV.", "Up to 8 eV, the mean ε₂ of the transitions between bands has a local peak of 14 at 3.6 eV. It is already over 1 at 0.3 eV, the lowest energy that is looked at, so no onset is given. A clear window, in which it stays under 1 just above the plasmon, is looked for only where the plasmon lies under 5 eV.", "At 633 nm, by axis, ε is 0.94 + 15i across c and −12 + 13i along c. Depending on the polarisation, it reflects 48% across c and 69% along c, a contrast of 21 points.", "The absorption of a small sphere of it in water has no strong, clear peak between 0.5 and 5 eV, but rises to 56 μm² per μm³ by 5 eV. The sphere's plasmon needs ε₁ near −3.5 and a small ε₂.", "From 1.71 eV to 2.56 eV, ε₁ is negative for one polarisation and positive for another, and that is the widest of several such stretches. But to count as hyperbolic it has to be larger in size than ε₂ in both, and no such range is 0.05 eV wide. Within that stretch it comes nearest at 2.37 eV, where ε is 3.4 + 13i across c and −2.8 + 7.7i along c."]}, "run_times": {"this_property": ["r²SCAN single point with independent-particle optics (8 atoms, 490 k-points, 245-point k-mesh for the optics, 106 bands, k·p interpolation between the k-points): 60 s on 4 vCPUs (Intel Xeon)."]}}